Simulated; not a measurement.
{"formula": "Sr4MgTi3O12", "space_group": "Im-3m", "property": "magnetic moments under pressure", "method": {"name": "r²SCAN, from cells of slightly less and more volume with the shape and atoms relaxed, at 0 K", "program": "dft", "known_error": "In our tests of r²SCAN on three strongly magnetic metals, the net moment's fall with pressure was within 12% of the measured one in two of them, but three times too small in YFe₂, and in 29 crystals whose d ln m/d ln V was 1 or more, another meta-GGA found no magnetic order in half, and typically differed by a factor of two in the rest."}, "notes": ["The remaining notes are on the crystal's structure and ground state.", "r²SCAN can give a metal moments that are too large, or that the real one lacks, and can choose the wrong order."], "caution": "The crystal's structure or ground state is in some doubt; see the notes after the results.", "values": {"log_moment_slope_with_log_volume": 0.39, "hydrostatic_bulk_modulus_GPa": 155}, "structure": {"cell": {"a": 7.869}, "sites": [["Sr", "8c", 0.25, 0.25, 0.25], ["Mg", "2a", 0, 0, 0], ["Ti", "6b", 0, 0.5, 0.5], ["O", "12d", 0.25, 0, 0.5], ["O", "12e", 0.2584, 0, 0]], "relaxed_in": "r²SCAN", "starting_structure": "a calculated one from the Alexandria database"}, "ground_state": {"method": "r²SCAN", "program": "dft", "energy_above_hull_meV_per_atom": 81, "magnetic_order": "ferromagnetic", "kind_of_order_is_decided_in_this_method": false}, "notes_on_the_results": {"notes": ["With 2% less and more volume (steps of 0.02 in ln V), and the shape and atoms relaxed, in the same magnetic order, the pressure changes by +3.23 and −2.95 GPa, which is a bulk modulus of 155 GPa.", "The integral of the spin density's size, which is 0.13 μB per atom, changes by −0.77% when squeezed and by +0.78% when stretched, so d ln m/d ln V is 0.39. The net moment doesn't change.", "The remaining notes are on the crystal's structure and ground state.", "The magnetic order is undecided, since a rougher run with opposed spins, which are slight within the atomic spheres, ended near or below parallel spins and wasn't followed up.", "The ground state's Fermi level lies about 0.4 eV below a gap of about 2.8 eV, with 2 holes between them for every 20 atoms. The crystal's carriers and moments are those of holes in its anions' p bands. A functional without exact exchange spreads such holes too far, and so can a hybrid on the same symmetric structure. A real crystal would probably trap them, on single anions or in bonds between two, and not be a magnetic metal."]}, "run_times": {"this_property": ["r²SCAN relaxation in a fixed cell, 3 runs (20 atoms, 8×8×8 k-mesh, spin-polarised): from 29 s (2 steps) to 57 s (3 steps) on 16 vCPUs (Intel Xeon), summing to 2.1 min."]}}